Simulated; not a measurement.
{"material": "amorphous SiO₂/largely crystalline HfO₂ with an oxide layer of 75% Y and 25% Nb", "family": "dipole layers between amorphous silica and largely crystalline hafnia", "design": {"dopant": "Nb", "codopant": "Y", "share": 75}, "added_cations_1e14_per_cm2": {"Nb": 1.81, "Y": 5.44}, "method": "Learned potentials made this structure. NEP89 quenched the two films, and PET-MAD relaxed them, and then, with every mass set to 25 u, melted the middle of the stack at 5000 K, held it at 3200 K for 4.5 ps, cooled it to 1400 K in 9 ps and then to 100 K, and relaxed it. r²SCAN at 500 eV (PAW, Γ point, dipole correction) then relaxed it for up to 12 steps, towards 0.12 eV/Å. Atoms tagged 0 stayed where the potentials put them, and those tagged 2 moved as one body. The undoped stacks' and crystalline oxides' values were calculated beforehand in the DFT code, with the same PAW files. A threshold shift is the vacuum step of a blank, which is the same stack with a layer of HfO₂, less this stack's.", "check_against_measurements": "This method missed its check: for six elements, differences between mean shifts were 0.32 V off, where 0.25 was allowed and predicting no change gives 0.44. That supports a large change's direction, and not its size. The other quantities are unchecked. No measured shift was compared for Nb. Measured with Y alone, in other stacks: −0.14 V for 0.1 nm of its oxide, and −0.22 V for 0.7 nm (Zheng et al., IEEE Transactions on Electron Devices, 2022).", "limits": "There is no silicon channel, gate metal or fixed charge, and the layer was put at the interface by hand. The potentials have no explicit long-range electrostatics. PET-MAD's energies favour large dipoles more than r²SCAN's do, so it probably exaggerates differences between layers. The slab's free faces can set its gap. The melt's height is fixed by an assumed volume for each oxide, which the added thickness mostly repeats.", "note": "This is one small glass. Its step scatters from glass to glass by 0.6 to 1.2 V, depending on the layer, so only the mean of many is a prediction. A state's shares are as the DFT code divides it among the atoms, and another division would give other shares.", "zero_of_the_shifts": "The blank only adds HfO₂ to HfO₂, which should shift nothing, yet its vacuum step lies 0.26 ± 0.05 V from that of the stack with no layer, for an unknown cause. So the zero of these shifts is unsure by about that much, and those from the blank were mostly more negative than the measured ones.", "threshold_shift_of_all_cells_V": {"mean": -0.374, "standard_error": 0.071, "cells": 128, "mean_from_the_stack_with_no_layer": -0.109}, "r2SCAN": {"vacuum_step_hafnia_less_silica_eV": -1.954, "slab_gap_eV": 3.158, "highest_filled_state_shares": {"O": 0.95, "Si": 0.03, "Hf": 0.0, "Y": 0.02, "Nb": 0.0}, "lowest_empty_state_shares": {"O": 0.31, "Si": 0.01, "Hf": 0.01, "Y": 0.03, "Nb": 0.64}, "threshold_shift_V": 0.177, "largest_force_left_eV_per_angstrom": 0.194, "dopants": {"Nb": {"effective_coordination_number": 4.46, "oxygen_bond_angstrom": 1.911, "share_of_its_oxygens_on_Si": 0.4, "share_of_its_oxygens_on_Hf": 0.2}, "Y": {"effective_coordination_number": 4.94, "oxygen_bond_angstrom": 2.229, "share_of_its_oxygens_on_Si": 0.59, "share_of_its_oxygens_on_Hf": 0.23}}, "Si_O_Si_bridges": 38, "oxygens_on_one_Si": 20, "O_O_bonds": 0}, "structure_from_the_learned_potentials": {"cell_angstrom": [10.5, 10.5, 30.0], "elements": "O O Si O Si Si Si O O O O Si O O O O O O O Si O Si O Si O Si Si O O Si O Si O O O O O Si O O Si O Si Si O O Si O O O O Si Si O O O Si O Si O O O O O O O O Si O Si Si O O O O O Hf O O Hf Hf Hf O O Hf O O O O O Hf O O Hf Hf Hf Hf O O O O O Hf O Hf O O O Hf O O O O O O O Hf Hf Hf Hf Hf O Hf Hf O O O O O O Hf O O Hf O O O Hf O O Hf O O O O O O O O O Y O Y O Y Y O O O Y Nb Nb Y O O O", "tags": "1010111001001001011010101001001001000011101110100000010011100111011000101121211111112112222112121211112112212112222211111121211111112111122111111111111111111111111111", "positions_angstrom": [[3.511, 1.327, 10.141], [4.858, 1.587, 7.77], [4.823, 6.677, 9.676], [4.294, 5.002, 6.848], [7.058, 1.664, 15.422], [3.275, 1.745, 11.706], [1.5, 2.465, 16.749], [9.667, 4.363, 6.253], [8.791, 8.791, 8.396], [5.719, 1.38, 16.26], [9.619, 6.216, 7.916], [8.195, 3.984, 6.874], [3.885, 5.639, 10.476], [8.882, 0.385, 5.301], [7.023, 5.058, 6.517], [7.574, 4.953, 10.698], [2.601, 3.229, 6.037], [0.153, 3.551, 12.862], [8.708, 2.601, 10.846], [2.325, 1.642, 6.138], [10.289, 2.551, 19.967], [7.65, 1.052, 6.147], [7.535, 5.67, 16.789], [9.894, 7.629, 8.652], [1.528, 7.358, 15.421], [5.708, 5.776, 7.105], [1.197, 8.036, 6.377], [8.167, 0.438, 15.477], [0.794, 8.129, 7.974], [0.125, 5.529, 6.822], [5.627, 7.571, 10.77], [8.999, 10.402, 8.402], [2.305, 1.253, 7.741], [4.241, 5.521, 13.039], [0.942, 1.291, 5.395], [7.701, 0.554, 7.699], [5.988, 5.991, 8.693], [3.509, 1.893, 8.647], [4.522, 1.111, 12.531], [6.661, 5.223, 14.19], [3.273, 4.969, 11.826], [0.524, 9.231, 5.524], [5.036, 5.586, 14.518], [6.071, 0.87, 12.782], [7.723, 3.006, 16.015], [8.339, 3.732, 8.47], [8.428, 4.322, 16.582], [3.242, 3.494, 8.657], [4.696, 9.592, 7.213], [5.389, 7.23, 6.444], [7.774, 2.646, 6.094], [4.857, 0.524, 6.512], [4.173, 8.086, 7.121], [10.166, 4.615, 10.43], [3.883, 7.493, 8.615], [3.593, 0.827, 5.528], [8.678, 4.002, 10.057], [5.671, 8.059, 19.259], [0.199, 4.85, 11.967], [1.544, 5.079, 7.482], [6.196, 0.616, 5.614], [9.163, 0.538, 12.534], [3.357, 3.367, 11.79], [9.803, 7.447, 10.228], [0.556, 6.672, 5.756], [9.097, 0.249, 9.954], [1.721, 5.456, 11.955], [10.387, 0.167, 5.881], [2.803, 8.039, 6.26], [2.924, 4.26, 7.252], [8.455, 1.078, 11.175], [10.269, 0.291, 7.492], [5.105, 2.733, 21.218], [8.538, 1.034, 21.93], [6.188, 4.494, 22.875], [10.139, 6.338, 19.153], [1.913, 6.24, 23.852], [5.144, 6.248, 21.427], [5.737, 4.374, 18.403], [1.723, 6.318, 20.016], [6.645, 6.342, 18.46], [4.014, 0.679, 17.032], [2.876, 8.591, 13.044], [8.632, 7.916, 21.805], [9.598, 0.992, 23.63], [3.784, 2.585, 18.328], [10.385, 10.231, 19.966], [6.186, 0.994, 22.882], [8.384, 2.742, 23.976], [3.243, 7.992, 23.813], [7.076, 6.246, 22.257], [9.006, 7.586, 15.177], [5.188, 9.347, 17.096], [1.913, 9.738, 23.855], [4.215, 7.99, 21.985], [7.077, 2.743, 22.257], [1.878, 2.876, 19.684], [8.382, 6.236, 23.972], [7.602, 5.843, 20.182], [6.712, 1.92, 13.843], [8.321, 0.515, 18.113], [3.224, 7.996, 20.1], [9.6, 4.492, 23.617], [5.499, 0.691, 18.912], [5.613, 2.619, 19.258], [3.239, 0.99, 23.803], [0.162, 2.734, 22.913], [0.23, 9.916, 14.639], [7.077, 9.744, 22.26], [8.637, 4.373, 21.879], [2.683, 6.224, 21.969], [8.382, 9.738, 23.982], [0.161, 6.24, 22.916], [0.16, 9.738, 22.925], [6.186, 7.994, 22.884], [0.873, 4.487, 24.689], [4.076, 4.556, 21.942], [4.055, 0.961, 21.976], [6.72, 9.638, 18.378], [9.373, 4.507, 19.921], [3.76, 4.703, 17.564], [7.51, 2.689, 20.169], [9.598, 7.992, 23.625], [9.455, 8.318, 19.722], [3.241, 4.494, 23.801], [4.834, 6.432, 17.489], [2.83, 1.976, 15.989], [2.679, 9.714, 21.994], [2.352, 6.496, 18.074], [2.854, 9.831, 18.284], [3.944, 8.076, 18.156], [5.101, 9.777, 21.484], [0.873, 0.992, 24.699], [8.935, 1.12, 19.93], [0.794, 8.019, 20.609], [3.058, 9.878, 15.65], [7.988, 7.972, 18.243], [1.912, 2.739, 23.85], [0.872, 7.986, 24.697], [7.712, 9.766, 20.28], [1.872, 9.74, 20.029], [3.27, 4.588, 19.89], [2.693, 1.092, 20.364], [2.694, 2.882, 21.978], [9.467, 4.962, 15.459], [4.314, 4.652, 15.631], [7.552, 7.548, 13.005], [6.285, 9.884, 13.406], [5.052, 7.167, 14.773], [0.837, 4.579, 20.48], [7.856, 6.97, 10.903], [9.569, 5.878, 12.715], [0.35, 1.637, 13.578], [0.24, 2.151, 15.782], [0.037, 6.782, 16.867], [5.005, 8.149, 12.912], [6.854, 0.869, 11.351], [1.964, 1.14, 12.353], [1.172, 1.499, 18.051], [8.465, 9.416, 13.927], [1.942, 8.928, 14.58], [8.359, 6.127, 14.188], [10.091, 0.186, 16.838], [1.718, 3.919, 17.518], [10.484, 8.725, 17.84], [9.109, 4.011, 18.001]]}, "structure_after_r2SCAN": {"cell_angstrom": [10.5, 10.5, 30.0], "elements": "O O Si O Si Si Si O O O O Si O O O O O O O Si O Si O Si O Si Si O O Si O Si O O O O O Si O O Si O Si Si O O Si O O O O Si Si O O O Si O Si O O O O O O O O Si O Si Si O O O O O Hf O O Hf Hf Hf O O Hf O O O O O Hf O O Hf Hf Hf Hf O O O O O Hf O Hf O O O Hf O O O O O O O Hf Hf Hf Hf Hf O Hf Hf O O O O O O Hf O O Hf O O O Hf O O Hf O O O O O O O O O Y O Y O Y Y O O O Y Nb Nb Y O O O", "tags": "1010111001001001011010101001001001000011101110100000010011100111011000101121211111112112222112121211112112212112222211111121211111112111122111111111111111111111111111", "positions_angstrom": [[3.479, 1.334, 10.148], [4.858, 1.587, 7.77], [4.84, 6.678, 9.662], [4.294, 5.002, 6.848], [7.302, 1.786, 15.427], [3.289, 1.774, 11.709], [1.823, 2.503, 16.601], [9.667, 4.363, 6.253], [8.791, 8.791, 8.396], [6.167, 1.696, 16.6], [9.619, 6.216, 7.916], [8.195, 3.984, 6.874], [3.904, 5.613, 10.412], [8.882, 0.385, 5.301], [7.023, 5.058, 6.517], [7.573, 4.837, 10.726], [2.601, 3.229, 6.037], [0.232, 3.684, 12.778], [9.045, 2.618, 10.735], [2.325, 1.642, 6.138], [10.628, 2.597, 19.637], [7.65, 1.052, 6.147], [7.748, 5.708, 16.354], [9.894, 7.629, 8.652], [1.846, 7.687, 15.16], [5.708, 5.776, 7.105], [1.197, 8.036, 6.377], [8.307, 0.491, 15.395], [0.794, 8.129, 7.974], [0.125, 5.529, 6.822], [5.694, 7.534, 10.753], [8.999, 10.402, 8.402], [2.305, 1.253, 7.741], [4.263, 5.524, 12.949], [0.942, 1.291, 5.395], [7.701, 0.554, 7.699], [5.988, 5.991, 8.693], [3.509, 1.893, 8.647], [4.596, 1.236, 12.495], [6.751, 5.316, 13.987], [3.26, 5.007, 11.768], [0.524, 9.231, 5.524], [5.136, 5.622, 14.356], [6.144, 1.022, 12.758], [8.197, 3.1, 15.657], [8.339, 3.732, 8.47], [8.782, 4.419, 16.342], [3.242, 3.494, 8.657], [4.696, 9.592, 7.213], [5.389, 7.23, 6.444], [7.774, 2.646, 6.094], [4.857, 0.524, 6.512], [4.173, 8.086, 7.121], [10.163, 4.788, 10.384], [3.883, 7.493, 8.615], [3.593, 0.827, 5.528], [8.743, 4.022, 10.028], [6.014, 8.055, 18.946], [0.227, 5.003, 11.911], [1.544, 5.079, 7.482], [6.196, 0.616, 5.614], [9.208, 0.657, 12.5], [3.23, 3.397, 11.764], [9.812, 7.488, 10.235], [0.556, 6.672, 5.756], [9.048, 0.211, 9.964], [1.747, 5.606, 11.899], [10.387, 0.167, 5.881], [2.803, 8.039, 6.26], [2.924, 4.26, 7.252], [8.533, 1.183, 11.126], [10.269, 0.291, 7.492], [5.453, 2.727, 20.907], [8.86, 1.032, 21.679], [6.517, 4.49, 22.608], [10.501, 6.34, 18.894], [2.242, 6.236, 23.585], [5.482, 6.244, 21.149], [6.074, 4.386, 18.204], [2.056, 6.318, 19.767], [6.998, 6.349, 18.193], [4.25, 0.72, 16.904], [3.082, 8.754, 12.743], [8.966, 7.917, 21.55], [9.927, 0.988, 23.362], [4.113, 2.578, 18.247], [10.705, 10.236, 19.784], [6.515, 0.989, 22.615], [8.713, 2.737, 23.709], [3.572, 7.988, 23.546], [7.405, 6.242, 21.99], [9.165, 7.751, 15.118], [5.507, 9.452, 16.811], [2.242, 9.733, 23.588], [4.533, 7.98, 21.728], [7.405, 2.739, 21.99], [2.241, 2.893, 19.527], [8.711, 6.232, 23.705], [7.954, 5.916, 19.942], [6.637, 1.993, 13.962], [8.632, 0.571, 17.929], [3.56, 7.989, 19.799], [9.929, 4.488, 23.35], [5.733, 0.552, 18.875], [6.068, 2.518, 18.856], [3.568, 0.986, 23.536], [0.49, 2.73, 22.646], [0.404, 10.068, 14.492], [7.405, 9.74, 21.993], [8.955, 4.381, 21.619], [3.025, 6.239, 21.715], [8.71, 9.734, 23.715], [0.49, 6.235, 22.649], [0.489, 9.734, 22.658], [6.514, 7.99, 22.616], [1.202, 4.483, 24.422], [4.441, 4.545, 21.669], [4.401, 0.951, 21.682], [7.03, 9.674, 18.144], [9.727, 4.551, 19.708], [4.084, 4.692, 17.42], [7.847, 2.671, 19.931], [9.927, 7.988, 23.358], [9.764, 8.304, 19.504], [3.57, 4.49, 23.534], [5.17, 6.411, 17.278], [3.201, 2.13, 15.86], [3.004, 9.68, 21.726], [2.654, 6.535, 17.782], [3.176, 9.822, 17.993], [4.282, 8.074, 17.857], [5.431, 9.752, 21.255], [1.202, 0.988, 24.432], [9.303, 1.144, 19.712], [1.117, 8.011, 20.385], [3.389, 10.125, 15.315], [8.337, 7.975, 17.981], [2.241, 2.735, 23.583], [1.201, 7.982, 24.43], [8.054, 9.75, 20.03], [2.171, 9.717, 19.756], [3.58, 4.666, 19.65], [2.97, 1.049, 20.14], [3.017, 2.897, 21.692], [9.877, 5.154, 15.369], [4.501, 4.652, 15.479], [7.626, 7.648, 13.007], [6.451, 10.005, 13.247], [5.11, 7.204, 14.647], [1.164, 4.603, 20.328], [7.931, 6.856, 10.944], [9.583, 5.975, 12.69], [0.374, 1.787, 13.488], [0.535, 2.236, 15.668], [0.49, 6.893, 16.616], [5.184, 8.249, 12.819], [6.931, 1.22, 11.347], [2.06, 1.082, 12.462], [1.565, 1.426, 17.824], [8.61, 9.504, 13.828], [2.201, 9.231, 14.257], [8.422, 6.271, 14.23], [10.404, 0.205, 16.654], [2.008, 3.913, 17.449], [10.863, 8.793, 17.693], [9.176, 4.128, 17.85]]}, "run_times": ["melt and quench of 2 cells with the learned potential PET-MAD, 64 runs (166 atoms): 2,129 to 5,341 s each on 4 vCPUs (AMD EPYC, Intel Xeon).", "r²SCAN relaxation, 128 runs (166 atoms): 112 to 781 s each on 16 vCPUs (AMD EPYC, Intel Xeon).", "HSE06 single point, 4 runs (166 atoms): 390 to 720 s each on 16 vCPUs (AMD EPYC, Intel Xeon)."]}